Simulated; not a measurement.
{"material": "WSeS on PtS₂", "family": "stacked monolayers of transition-metal dichalcogenides", "design": {"first": "PtS2", "second": "WSeS"}, "what": "The band offsets of one monolayer on another. The barrier for an electron is the second sheet's conduction edge less the first's, and for a hole the first's valence edge less the second's. Where a sheet's two faces are of different elements, the one named last faces the other sheet. A polar sheet's free structure may be given either way up. No sheet's stability was tested. Structures are Cartesian, in Å.", "method": "Each free sheet is relaxed in r²SCAN+rVV10 within its structure type, after a rough relaxation in PBEsol. Its band edges against the vacuum are HSE06's, with r²SCAN's shift by spin–orbit coupling. A slightly strained common cell, relaxed in r²SCAN+rVV10, adds the dipole that joining makes. It stands for a twisted or incommensurate stack, on which the spacing and binding depend. The sheets' mixing of states and screening of each other are left out, as are excitons, and an alloy is one ordered cell. All is in VASP, without spin polarisation.", "check_against_measurements": {"summary": "Five measured barriers for electrons, all between dichalcogenides of Mo, W or Pt, were missed by 0.07 eV on average, and the difference between two that share a sheet by 0.13 eV, against 0.29 for predicting no change. Three are differences of excitons' energies that neglect their binding, so are probably too small (Baranowski 2017, Catanzaro 2023, Zhao 2024), one is converted from a valence offset (Li 2021, with Goryca 2019's gaps), and the only one from tunnelling spectra was missed by 0.26 eV (Zhang 2025). No polar sheet, no sheet of Zr, Hf or Pd, and no gap or binding energy was checked.", "properties": {"barrier for electrons": {"bar": "missed, with only five measured junctions and four independent changes, where it asks for six of each (their error in a change was 0.13 eV, against 0.29 for predicting none)", "least_change_taken_as_resolved": "0.3 eV"}}, "failed": {"barrier for holes": "an error in a change of 1.12 eV, against a bar of 0.35 and 1.07 for predicting no change, mostly through three doubtful measurements among nine"}}, "caution": "Some of these results are doubtful; see the notes after them.", "first": {"name": "PtS2", "formula": "PtS2", "structure_type": "octahedra, like CdI₂", "edges_against_the_facing_vacuum_eV": {"r2SCAN": {"valence": -6.638, "conduction": -4.574}, "HSE06": {"valence": -7.033, "conduction": -4.344}, "HSE06_with_spin_orbit_shift": {"valence": -6.944, "conduction": -4.323}}, "edges_in_this_cell's_zone": ["0.49 Å⁻¹ from Γ", "0.46 Å⁻¹ from Γ"], "gap_eV": 2.621, "least_direct_gap_eV": 2.742, "vacuum_rise_from_far_to_facing_side_eV": -0.0, "before_relaxing": {"symbols": ["S", "Pt", "S"], "cell": [[3.4463, 0.0, 0.0], [-1.72315, 2.984583, 0.0], [0.0, 0.0, 16.719636]], "positions": [[-0.0, 1.989722, 7.0], [0.0, 0.0, 8.359818], [1.72315, 0.994861, 9.719636]]}, "relaxed": {"symbols": ["S", "Pt", "S"], "cell": [[3.526141, 0.0, 0.0], [-1.76307, 3.053728, 0.0], [0.0, 0.0, 16.491463]], "positions": [[-0.0, 2.035818, 7.0], [-0.0, 0.0, 8.245732], [1.76307, 1.017909, 9.491463]]}}, "second": {"name": "WSeS", "formula": "WSeS", "structure_type": "trigonal prisms, like MoS₂", "edges_against_the_facing_vacuum_eV": {"r2SCAN": {"valence": -5.966, "conduction": -4.127}, "HSE06": {"valence": -6.168, "conduction": -3.981}, "HSE06_with_spin_orbit_shift": {"valence": -5.938, "conduction": -4.034}}, "edges_in_this_cell's_zone": ["K", "K"], "gap_eV": 1.904, "least_direct_gap_eV": 1.904, "vacuum_rise_from_far_to_facing_side_eV": 0.709, "before_relaxing": {"symbols": ["S", "W", "Se"], "cell": [[3.1702, 0.0, 0.0], [-1.5851, 2.745474, 0.0], [0.0, 0.0, 17.387262]], "positions": [[0.0, 1.830316, 7.0], [0.0, 0.0, 8.583144], [0.0, 1.830316, 10.387262]]}, "relaxed": {"symbols": ["S", "W", "Se"], "cell": [[3.237731, 0.0, 0.0], [-1.618866, 2.803957, 0.0], [0.0, 0.0, 17.230382]], "positions": [[-0.0, 1.869305, 7.0], [-0.0, 0.0, 8.529773], [-0.0, 1.869305, 10.230382]]}}, "alignment": "type II, with electrons in PtS₂ and holes in WSeS, 1.65 eV apart", "barriers_from_first_into_second_eV": {"electron": 0.251, "hole": -0.968}, "stack": {"principal_strains": [[0.0208, 0.0208], [-0.0196, -0.0196]], "spacing_A": 3.374, "rigid_binding_meV_per_A2": 16.18, "rise_of_second_sheet_by_the_dipole_eV": -0.037, "before_relaxing": {"symbols": ["S", "Pt", "S", "S", "Pt", "S", "S", "Pt", "S", "S", "Pt", "S", "S", "Pt", "S", "S", "Pt", "S", "S", "Pt", "S", "S", "W", "Se", "S", "W", "Se", "S", "W", "Se", "S", "W", "Se", "S", "W", "Se", "S", "W", "Se", "S", "W", "Se", "S", "W", "Se", "S", "W", "Se"], "cell": [[9.523177, 0.0, 0.0], [4.761589, 8.247314, 0.0], [0.0, 0.0, 23.123845]], "positions": [[9.523177, 5.49821, 7.0], [8.162724, 7.069126, 8.245732], [7.482497, 5.105481, 9.491463], [3.401135, 4.320022, 7.0], [11.563858, 5.890938, 8.245732], [10.883631, 3.927293, 9.491463], [6.802269, 3.141834, 7.0], [5.441816, 4.712751, 8.245732], [4.761589, 2.749105, 9.491463], [10.203404, 1.963647, 7.0], [8.84295, 3.534563, 8.245732], [8.162724, 1.570918, 9.491463], [4.081361, 0.785459, 7.0], [2.720908, 2.356375, 8.245732], [2.040681, 0.39273, 9.491463], [12.244085, 7.854585, 7.0], [6.122042, 1.178188, 8.245732], [10.203405, 7.461856, 9.491463], [6.122043, 6.676397, 7.0], [0.0, 0.0, 8.245732], [4.081362, 6.283668, 9.491463], [5.071589, 4.75184, 12.893463], [3.484393, 5.668209, 14.423236], [5.071589, 4.75184, 16.123845], [8.245981, 4.75184, 12.893463], [6.658785, 5.668209, 14.423236], [8.245981, 4.75184, 16.123845], [11.420374, 4.75184, 12.893463], [9.833177, 5.668209, 14.423236], [11.420374, 4.75184, 16.123845], [3.484393, 2.002736, 12.893463], [1.897196, 2.919105, 14.423236], [3.484393, 2.002736, 16.123845], [6.658785, 2.002736, 12.893463], [5.071589, 2.919105, 14.423236], [6.658785, 2.002736, 16.123845], [9.833177, 2.002736, 12.893463], [8.245981, 2.919105, 14.423236], [9.833177, 2.002736, 16.123845], [6.658785, 7.500945, 12.893463], [0.31, 0.17, 14.423236], [6.658785, 7.500945, 16.123845], [9.833178, 7.500945, 12.893463], [3.484392, 0.17, 14.423236], [9.833178, 7.500945, 16.123845], [13.00757, 7.500945, 12.893463], [6.658785, 0.17, 14.423236], [13.00757, 7.500945, 16.123845]]}, "relaxed": {"symbols": ["S", "Pt", "S", "S", "Pt", "S", "S", "Pt", "S", "S", "Pt", "S", "S", "Pt", "S", "S", "Pt", "S", "S", "Pt", "S", "S", "W", "Se", "S", "W", "Se", "S", "W", "Se", "S", "W", "Se", "S", "W", "Se", "S", "W", "Se", "S", "W", "Se", "S", "W", "Se", "S", "W", "Se"], "cell": [[9.523177, 0.0, 0.0], [4.761589, 8.247314, 0.0], [0.0, 0.0, 23.073032]], "positions": [[9.5229, 5.497935, 7.001491], [8.162831, 7.069425, 8.21059], [7.475493, 5.107311, 9.416597], [3.400691, 4.320974, 7.0], [11.564074, 5.889586, 8.210079], [10.881906, 3.922681, 9.418483], [6.803806, 3.141472, 7.000568], [5.44158, 4.712145, 8.20797], [4.763385, 2.751, 9.419745], [10.203521, 1.964204, 7.002612], [8.842421, 3.534715, 8.211785], [8.162636, 1.56985, 9.420988], [4.0807, 0.784876, 7.001276], [2.721669, 2.356974, 8.2099], [2.042433, 0.397692, 9.418634], [12.243944, 7.854461, 7.002231], [6.121935, 1.179007, 8.209634], [10.207836, 7.462142, 9.412004], [6.122279, 6.676369, 7.001777], [-4.9e-05, 0.000107, 8.213517], [4.082974, 6.279763, 9.419677], [5.072823, 4.749881, 12.787115], [3.486519, 5.669681, 14.345747], [5.071672, 4.751728, 16.070148], [8.250124, 4.749559, 12.796071], [6.65913, 5.666385, 14.346062], [8.245946, 4.751053, 16.071795], [11.423403, 4.756669, 12.794917], [9.833549, 5.667941, 14.34988], [11.421524, 4.75197, 16.071807], [3.482462, 2.002386, 12.789333], [1.897147, 2.919616, 14.34509], [3.483844, 2.003256, 16.070763], [6.655426, 2.004398, 12.78871], [5.070546, 2.918645, 14.344861], [6.658592, 2.002606, 16.069968], [9.834874, 2.00385, 12.78763], [8.246347, 2.917608, 14.345181], [9.833657, 2.002344, 16.070067], [6.659032, 7.496117, 12.793058], [0.309795, 0.170306, 14.343584], [6.657641, 7.500679, 16.071193], [9.829126, 7.501226, 12.802604], [3.48194, 0.170682, 14.348035], [9.832913, 7.501325, 16.073032], [13.00591, 7.503327, 12.789573], [6.658359, 0.170983, 14.34624], [13.008356, 7.501305, 16.070678]]}}, "notes_on_the_results": {"warnings": ["One barrier is too near zero for this method to settle the type of alignment."]}, "run_times": ["r²SCAN+rVV10 relaxation of a free sheet in VASP, on 9×9 k-points (3 atoms): 196 s on 16 vCPUs (Intel Xeon).", "r²SCAN and HSE06 bands of a free sheet in VASP, on 18×18 k-points, 2 runs (3 atoms): 285 to 591 s each on 16 vCPUs (AMD EPYC).", "r²SCAN bands of a free sheet with spin–orbit coupling in VASP, on 36×36 k-points, 2 runs (3 atoms): 313 to 524 s each on 16 vCPUs (AMD EPYC).", "r²SCAN+rVV10 relaxation of a free sheet in VASP, on 10×10 k-points (3 atoms): 328 s on 16 vCPUs (Intel Xeon).", "r²SCAN+rVV10 search for the stack's spacing in VASP, on 3×3 k-points (48 atoms): 1,326 s on 16 vCPUs (AMD EPYC).", "r²SCAN+rVV10 relaxation of the stack in VASP, on 3×3 k-points (48 atoms): 1,843 s on 16 vCPUs (AMD EPYC).", "r²SCAN+rVV10 energy and dipole of the stack in VASP, on 3×3 k-points (48 atoms): 624 s on 16 vCPUs (AMD EPYC).", "r²SCAN+rVV10 energy and dipole of the stack's lower sheet in VASP, on 3×3 k-points (21 atoms): 373 s on 16 vCPUs (AMD EPYC).", "r²SCAN+rVV10 energy and dipole of the stack's upper sheet in VASP, on 3×3 k-points (27 atoms): 661 s on 16 vCPUs (AMD EPYC)."]}